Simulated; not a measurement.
{"formula": "Fe4Ir2GaSi", "space_group": "P-4m2", "property": "phonon-limited electrical resistivity", "method": {"name": "Harmonic phonons and their coupling to each spin's electrons by linear response in PBEsol, without spin–orbit coupling, and then the Boltzmann equation with the spins held in the ground state's order, whose result our own script scales to the converged plasma energies", "program": "dft", "known_error": "It leaves out magnons and disorder of the spins, and in our tests it gave 0.24 to 0.79 times the measured resistivities of seven magnets that are ordered at 300 K, and Fe's current a polarisation of 21%, against 77% measured in a film (arXiv:2412.20531)."}, "notes": ["The mesh of phonons stands for a supercell 12 Å wide.", "The current is shared between the spins by Ziman's formula, as if only phonons scattered, and no collision flipped a spin.", "Magnons and disorder of the spins are left out. They add to the resistivity and mix the two spins' currents, the more so the nearer the ordering temperature is, which isn't calculated here. Spin–orbit coupling, which mixes the spins, is left out too, and may matter with Ir.", "A magnet's phonons are interpolated plainly, with no correction from the mesh for the Fermi surface, which can put λ a fifth or more off.", "These numbers are for spins that are held in order, which can itself make directions differ. If the real crystal orders only below 300 K, or not at all, then at 300 K its current isn't polarised, and any disordered moments may scatter more than the phonons do.", "It's in PBEsol since we don't run r²SCAN's linear response on magnets.", "The remaining notes are on the crystal's structure and ground state.", "r²SCAN puts the magnetic metals Cr, Fe and Co too low in energy beside many of their compounds, so one that has been made can seem unstable, most of all where that element is among its competing phases.", "r²SCAN can give a metal moments that are too large, or that the real one lacks, and can choose the wrong order."], "caution": "Some of these results are doubtful; see the notes after them.", "values": {"resistivity_300K_microohm_cm": 14, "current_weighted_mean_free_path_300K_nm": 17, "currents_spin_polarisation_towards_the_majority_percent": 81, "largest_size_of_that_polarisation_along_any_direction_percent": 83, "carriers_by_spin": {"majority": {"plasma_energy_eV": 3.3, "states_at_fermi_level_per_eV_per_atom": 0.17, "electron_phonon_coupling_lambda": 0.15, "transport_electron_phonon_coupling": 0.16}, "minority": {"plasma_energy_eV": 1.7, "states_at_fermi_level_per_eV_per_atom": 0.31, "electron_phonon_coupling_lambda": 0.35, "transport_electron_phonon_coupling": 0.39}}}, "structure": {"cell": {"a": 4.14, "c": 5.868}, "sites": [["Fe", "1a", 0, 0, 0], ["Fe", "1c", 0.5, 0.5, 0.5], ["Fe", "2g", 0, 0.5, 0.2544], ["Ir", "2g", 0, 0.5, 0.7396], ["Ga", "1b", 0.5, 0.5, 0], ["Si", "1d", 0, 0, 0.5]], "relaxed_in": "r²SCAN", "starting_structure": "a calculated one from the Open Quantum Materials Database"}, "ground_state": {"method": "r²SCAN", "program": "dft", "energy_above_hull_meV_per_atom": 22, "magnetic_order": "ferromagnetic"}, "notes_on_the_results": {"notes": ["The values aren't for the structure given, but for the one to which it relaxes again in PBEsol, where its volume is 3.0% smaller. The moments within its atoms' spheres are 16% below the ground state's, and its net moment is 9.47 μB per formula unit, against the ground state's 10.87.", "Any mean free path isn't scaled to the converged plasma energies, and its convergence wasn't checked. With an eighth of the points on the mesh for the Fermi surface, the resistivity differs by 1%. For any spin that carries much of the current, the full mesh's density of states is within 3% of the converged one. The phonons' own mesh wasn't refined. At q = (0.5, 0, 0), q = (0.5, 0, 0.5), q = (0.5, 0.5, 0) and q = (0.5, 0.5, 0.5) in the reciprocal axes of the cell that is given, where a distortion would double the primitive cell, the phonons are merely interpolated, so an instability there could be missed."]}, "run_times": {"this_property": ["PBEsol single point, 2 runs (8 atoms, spin-polarised): 15 s (96 k-points) and 48 s (864 k-points) on 4 vCPUs (Intel Xeon).", "PBEsol relaxation (8 atoms, 392 k-points, spin-polarised, 5 steps): 56 s on 4 vCPUs (Intel Xeon).", "PBEsol DFPT electron–phonon coupling with its ground state and Boltzmann resistivity (8 atoms, 486 k-points, 18-point q-mesh, 9,216-point fine k- and q-mesh, spin-polarised): 51 min on 60 vCPUs (Intel Xeon).", "Together these used 51 vCPU-hours."]}}